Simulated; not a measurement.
{"formula": "C12H12N4S2", "space_group": "P2_1/c", "property": "relaxed structure and formation energy", "method": {"name": "r²SCAN+rVV10", "program": "dft", "known_error": "On molecular and organic crystals with hydrogen in our tests, none with a Hubbard U, it put 14 formation energies 0.1 eV per atom below their measured enthalpies, and made volumes 5% too small, on average. Its competing phases and elements may have used any of our builds. Put on one zero, their energies agreed within 0.13 meV per atom in nine of ten, but about one magnetic run in fifty ended in another state."}, "notes": ["The hull is built from a list of measured and predicted phases of these elements, in the same method. Most of those were relaxed by a learned potential and then loosely by DFT, which in a few left the potential's cell as it was.", "The formation energy leaves out zero-point energy, which matters with so much hydrogen.", "The cohesive energy is relative to free atoms, and not to free molecules.", "An organic compound can lie far above the hull and still keep, since its bonds change only over high barriers.", "The groups are judged by their atoms' distances, and leave out bonds to metals.", "A label such as C1 counts that element's sites, in the structure's order.", "The formation energy is relative to graphite, H₂ molecules, N₂ molecules and orthorhombic S₈.", "In a crystal of molecules, the gap in r²SCAN+rVV10 was typically 35 to 45% narrower than by G₀W₀ in our tests."], "structure": {"cell": {"a": 7.503, "b": 9.551, "c": 9.649, "beta": 117.94}, "sites": [["C", "4e", 0.0554, 0.0147, 0.4644], ["C", "4e", 0.2458, 0.5595, 0.9998], ["C", "4e", 0.2472, 0.5348, 0.7135], ["C", "4e", 0.2591, 0.0087, -0.0126], ["C", "4e", 0.2813, 0.151, 0.0208], ["C", "4e", 0.285, 0.1906, 0.1602], ["H", "4e", 0.0096, 0.0976, 0.3772], ["H", "4e", 0.2549, 0.5321, 0.3807], ["H", "4e", 0.2855, 0.6365, 0.0932], ["H", "4e", 0.2937, 0.2274, 0.9429], ["H", "4e", 0.3025, 0.2003, 0.6963], ["H", "4e", 0.3709, 0.0132, 0.5302], ["N", "4e", 0.2426, 0.5857, 0.5824], ["N", "4e", 0.2672, 0.0991, 0.2574], ["S", "4e", 0.2281, 0.6637, 0.8354]], "relaxed_in": "r²SCAN+rVV10", "before_relaxation": {"source": "a measured one from the Crystallography Open Database", "space_group": "P2_1/c", "cell": {"a": 7.771, "b": 9.726, "c": 9.825, "beta": 118.29}, "sites": [["C", "4e", 0.0519, 0.0127, 0.4646], ["C", "4e", 0.2367, 0.5618, 0.9993], ["C", "4e", 0.2461, 0.5346, 0.7219], ["C", "4e", 0.2639, 0.0065, 0.0028], ["C", "4e", 0.2855, 0.1459, 0.0355], ["C", "4e", 0.2858, 0.1844, 0.1695], ["H", "4e", 0.0086, 0.0808, 0.3892], ["H", "4e", 0.2624, 0.5244, 0.4127], ["H", "4e", 0.2701, 0.6228, 0.0864], ["H", "4e", 0.2986, 0.2093, 0.97], ["H", "4e", 0.3015, 0.2228, 0.6957], ["H", "4e", 0.3414, 0.0047, 0.5296], ["N", "4e", 0.2459, 0.5851, 0.5956], ["N", "4e", 0.2659, 0.0967, 0.2643], ["S", "4e", 0.2216, 0.6609, 0.8388]]}}, "values": {"formation_energy_eV_per_atom": 0.037, "energy_above_hull_meV_per_atom": 248, "cohesive_energy_eV_per_atom": 4.83, "band_gap_eV": 2.97, "gap_is_direct": false, "least_direct_gap_eV": 3.06, "density_g_per_cm3": 1.5, "volume_Å3_per_atom": 10.18, "magnetic_order": "none", "covalent_groups_of_non_metals_per_formula_unit": {"C12H12N4S2": 1}, "dimensions_of_bonding": 0, "is_polar": false, "nearest_neighbours_Å": {"C–H": 1.08, "C–N": 1.33, "C–S": 1.75}, "neighbours": {"C1 and C5": "1 H at 1.08 to 1.09 Å and 2 C at 1.33 to 1.48 Å (C–C–C 116 to 123°)", "C2": "2 H at 1.09 Å (110° apart), 1 C at 1.48 Å and 1 S at 1.82 Å (C–C–S 113°)", "C3": "2 N at 1.33 and 1.34 Å (127° apart) and 1 S at 1.75 Å", "C4 and C6": "1 H at 1.09 Å, 1 N at 1.33 Å and 1 C at 1.38 to 1.39 Å (N–C–C 123°)", "H1, H2, H3, H4, H5 and H6": "1 C at 1.08 to 1.09 Å", "N1 and N2": "2 C at 1.33 to 1.34 Å (116° apart)", "S": "2 C at 1.75 and 1.82 Å (102° apart)"}, "lowest_mixture_of_other_formulas": [{"formula": "(NH4)2S", "space_group": "Fm-3m", "share_of_atoms": 0.428, "formation_energy_eV_per_atom": -0.377, "structure_is_from": "OQMD"}, {"formula": "C", "share_of_atoms": 0.378}, {"formula": "C3H6N6", "space_group": "P2_1/c", "share_of_atoms": 0.111, "formation_energy_eV_per_atom": -0.23}, {"formula": "(NH4)2S5", "space_group": "P2_1/c", "share_of_atoms": 0.083, "formation_energy_eV_per_atom": -0.3, "structure_is_from": "the Materials Project"}], "energy_above_that_mixture_meV_per_atom": 248}, "measured": ["Measured at an unlisted temperature: a = 7.771 Å, b = 9.726 Å, c = 9.825 Å and β = 118.29° (Zhang et al., Acta Crystallographica E, 2005; COD 2207689). The relaxed volume is 6.6% smaller. In the measured cell, the relaxed fractional coordinates put every atom but H within 0.15 Å of its measured place, and every H within 0.31 Å. A measured place of H is often rough, above all where it was found with X-rays, which hardly see H and put it too near the atom that it is bonded to.", "Measured: volume 11.11 Å³/atom (293 K, diffraction).", "Measured: volume 11.16 Å³/atom (300 K, diffraction)."], "notes_on_the_results": {"notes": ["DFT reaches this structure both by itself and after a learned potential has taken the relaxation's first steps. No distortion of lower symmetry was looked for, except any that an order of spins or orbitals brings, so the crystal may be unstable against one.", "Its volume ends 7% smaller than in the measured structure from which it began. The calculation leaves out thermal and zero-point expansion.", "The strongest bonds, judged by their lengths, form separate C₁₂H₁₂N₄S₂ groups, and the shortest contact between those is H–H at 2.28 Å. Between atoms other than H it is C–N at 3.31 Å.", "Another structure of this formula, a measured one (COD 4510572) in space group P2_1/c too, made of separate C₆H₆N₂S molecules, lies 61 meV per atom below the crystal. That structure has a formation energy of −0.024 eV per atom and 10.3 Å³ per atom, and is listed with 60 atoms in its primitive cell. On its own mesh of k-points, that structure's gap is 2.4 eV in r²SCAN+rVV10.", "No moments survive from a start with parallel spins.", "The band gap is indirect, from a point near k = (0.37, 0, 0.22) to Γ. The least direct gap lies at Γ. Here k is in the reciprocal axes of the conventional cell."]}, "run_times": {"relaxation_and_ground_state": ["The learned potential PET-MAD, first guess at the structure, which DFT may not use (60 atoms): 32 s on 4 vCPUs (AMD EPYC).", "r²SCAN+rVV10 single point, 2 runs (60 atoms, 20 k-points, spin-polarised): 12 to 22 s each on 16 vCPUs (Intel Xeon).", "r²SCAN+rVV10 relaxation, 5 runs (60 atoms): from 5 s (20 k-points, 2 steps) to 23 s (20 k-points, 19 steps) on 16 vCPUs (AMD EPYC), summing to 57 s.", "r²SCAN+rVV10 single point with band energies, 2 runs (60 atoms, 20 k-points): 5 s (bands at 16 k-points) and 26 s (bands at 68 k-points) on 16 vCPUs.", "Together these used 35 vCPU-minutes."]}}